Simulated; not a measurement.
{"material": "amorphous Si₂N₂O", "defect": "Br in place of O", "method": "These results are calculated by density functional theory, in the hybrid HSE06 unless a key names another functional. The film is modelled by 6 periodic cells, with no surface, which were chosen from 32 for a low energy, a wide gap and few dangling bonds. First the learned potential PET-MAD-S 1.6 quenched 1 from the melt at about 60 K/ps, with springs to keep hot anions from pairing; learned NEP potentials quenched 5 from the melt at about 4 K/ps and a chosen density, with springs against gas molecules, and the learned PET-MAD-S 1.6 annealed those. r²SCAN then aged each by keeping whichever of over 100 local disturbances lowered it, and r²SCAN+rVV10 relaxed it to zero stress. Plain r²SCAN then relaxed its atoms once more. Each site is a random O atom of a cell. The film only relaxes about the defect, and isn't melted or annealed with it, so an impurity that was there during growth may be bonded otherwise. Our plane-wave PAW DFT code relaxed each charge at fixed volume and spin, first in r²SCAN (500 eV) from distorted starts and from the neighbouring charges' structures, and then in HSE06 (450 eV) from the best of those, at the k-point (¼, ¼, ¼), with Γ too for the band edges. Spin–orbit coupling and zero-point motion are left out. Charged cells have Kumagai and Oba's correction, and vertical levels that of Gake et al., both in our own code, with the film's dielectric constants from perturbation theory in r²SCAN, at Γ in one to three of its cells.", "known_error": "In our tests, mostly on vacancies, H and main-group guests in oxides and nitrides, a site's thermodynamic level in HSE06 moved by 0.05 eV in VASP at the same structures (root mean square), by 0.2 in a cell four times as large, and by 0.2 with 60% more starts, which moved a mean of six sites by 0.1. Most hardly moved, and a few by 1 eV or more. Those starts moved HSE06's vertical levels by 0.4 eV, and formation energies in both HSE06 and r²SCAN by 0.2, apart from two sites in Si₃N₄. Where we compared them, HSE06's gaps of such cells lay from about 1.5 eV under measured ones (SiO₂ and AlN) to about 1 over (Nb₂O₅), so whether a level near an edge is in a real film's gap isn't settled.", "check_against_measurements": "We found no measured level of an identified defect in an amorphous nitride. In HSE06, eleven vertical levels in amorphous oxides were 0.9 eV from measured absorption, photoemission and detrapping energies (root mean square), which misses our bar of 0.6, though an absorption also has the attraction that these leave out. The error in a change was 1.2 eV, against 2.1 for predicting none. HSE06's thermodynamic levels in two silicate glasses failed against redox potentials in melts: under 80% of pairs were in order, and changes were worse than predicting none. A melt compensates each charge and these cells don't, and the errors follow the defect's charge, by about 1 eV for each unit.", "definitions": "A level is the Fermi level at which two relaxed charges are equal in energy, whatever barrier lies between them. A vertical level keeps the atoms of its first charge, and has no attraction between electron and hole. Each method's edges are its own highest filled and lowest empty levels of the same cell with nothing added. They can be tail states, and they and the film's own traps can lie on the miscoordinated atoms that a fast quench leaves. U is the level at which a charge gains an electron less that at which it loses one. It is given only at sites where every carrier is on or beside the defect, so its mean needn't be the difference of the mean levels. A carrier counts as spread if under about half of it lies in a sphere of 15 atoms' volume. So small a cell can't hold a shallow, hydrogen-like state. A state with no unpaired electron is spin-restricted. Each method has its own state of each charge, which is the lowest that it found, except that one with a spread carrier has to be 0.7 eV lower to count, and one with a carrier trapped elsewhere 0.5 eV. Charges that weren't tried can be lower, as the film itself can trap further carriers. A bond is any contact within 0.45 Å of the covalent radii's sum that no third atom bridges at over 80°. Formation energies have the Fermi level at the method's own valence edge, and exchange atoms with solid Br₂ and O₂ molecules. They leave out what the glass itself gained, where undoing the defect shows a gain.", "charges_tried": ["+1", "0", "−1"], "sites": 6, "levels": [{"charges": "+1/0", "above_valence_edge_in_hse06_ev": {"mean": 2.71, "standard_deviation": 0.7, "sites": 6}, "below_conduction_edge_in_hse06_ev": {"mean": 1.98, "standard_deviation": 0.69, "sites": 6}, "above_valence_edge_by_site_in_hse06_ev": [3.18, 1.98, 3.05, 3.46, 2.85, 1.72], "above_valence_edge_where_all_carriers_are_on_or_beside_the_defect_in_hse06_ev": {"mean": 2.68, "standard_deviation": 0.78, "sites": 5}, "above_valence_edge_in_r2scan_ev": {"mean": 1.93, "standard_deviation": 0.75, "sites": 6}, "notes_on_hse06": ["At 2 of the 6 sites the spin changes on the atoms beside the Br, and hardly on the Br itself.", "At 1 of the 6 sites a carrier lies mainly on the film's atoms beyond the defect's first neighbours at charge 0, in a trap that the film has anyway or that the defect made."]}, {"charges": "0/−1", "above_valence_edge_in_hse06_ev": {"mean": 2.33, "standard_deviation": 0.78, "sites": 6}, "below_conduction_edge_in_hse06_ev": {"mean": 2.35, "standard_deviation": 0.69, "sites": 6}, "above_valence_edge_by_site_in_hse06_ev": [2.43, 1.97, 1.65, 3.55, 2.88, 1.53], "above_valence_edge_where_all_carriers_are_on_or_beside_the_defect_in_hse06_ev": {"mean": 2.22, "standard_deviation": 0.82, "sites": 5}, "above_valence_edge_in_r2scan_ev": {"mean": 1.75, "standard_deviation": 0.82, "sites": 6}, "notes_on_hse06": ["At 2 of the 6 sites the spin changes on the atoms beside the Br, and hardly on the Br itself.", "At 1 of the 6 sites a carrier lies mainly on the film's atoms beyond the defect's first neighbours at charge 0, in a trap that the film has anyway or that the defect made."]}, {"charges": "+1/−1", "above_valence_edge_in_hse06_ev": {"mean": 2.52, "standard_deviation": 0.68, "sites": 6}, "below_conduction_edge_in_hse06_ev": {"mean": 2.16, "standard_deviation": 0.62, "sites": 6}, "above_valence_edge_by_site_in_hse06_ev": [2.8, 1.98, 2.35, 3.51, 2.87, 1.62], "above_valence_edge_in_r2scan_ev": {"mean": 1.84, "standard_deviation": 0.72, "sites": 6}}], "vertical_levels": [{"from_charge": "+1", "to_charge": "0", "above_valence_edge_in_hse06_ev": {"mean": 4.23, "standard_deviation": 0.18, "sites": 2}, "below_conduction_edge_in_hse06_ev": {"mean": 0.4, "standard_deviation": 0.18, "sites": 2}, "above_valence_edge_by_site_in_hse06_ev": [null, 4.36, null, null, null, 4.1], "notes_on_hse06": ["At 4 of the 6 sites there is no value, as a carrier lay away from the defect, the orbital nearest the gap wasn't the defect's, the changed state wasn't found on it, or a calculation failed. The mean leaves such sites out."]}, {"from_charge": "0", "to_charge": "+1", "above_valence_edge_in_hse06_ev": {"mean": 0.76, "standard_deviation": 0.79, "sites": 4}, "below_conduction_edge_in_hse06_ev": {"mean": 3.93, "standard_deviation": 0.81, "sites": 4}, "above_valence_edge_by_site_in_hse06_ev": [0.96, null, 0.95, 1.49, null, -0.35], "notes_on_hse06": ["At 2 of the 6 sites there is no value, as a carrier lay away from the defect, the orbital nearest the gap wasn't the defect's, the changed state wasn't found on it, or a calculation failed. The mean leaves such sites out.", "At 1 of the 6 sites it lies within the valence band."]}, {"from_charge": "0", "to_charge": "−1", "above_valence_edge_in_hse06_ev": {"mean": 3.7, "standard_deviation": 0.77, "sites": 4}, "below_conduction_edge_in_hse06_ev": {"mean": 0.95, "standard_deviation": 0.88, "sites": 4}, "above_valence_edge_by_site_in_hse06_ev": [4.19, 3.0, 4.53, null, null, 3.09], "notes_on_hse06": ["At 1 of the 6 sites it lies within the conduction band.", "At 2 of the 6 sites there is no value, as a carrier lay away from the defect, the orbital nearest the gap wasn't the defect's, the changed state wasn't found on it, or a calculation failed. The mean leaves such sites out."]}, {"from_charge": "−1", "to_charge": "0", "above_valence_edge_in_hse06_ev": {"mean": 1.17, "standard_deviation": 0.36, "sites": 2}, "below_conduction_edge_in_hse06_ev": {"mean": 3.79, "standard_deviation": 0.61, "sites": 2}, "above_valence_edge_by_site_in_hse06_ev": [0.91, null, null, 1.42, null, null], "notes_on_hse06": ["At 4 of the 6 sites there is no value, as a carrier lay away from the defect, the orbital nearest the gap wasn't the defect's, the changed state wasn't found on it, or a calculation failed. The mean leaves such sites out."]}], "u_by_charge_in_hse06_ev": {"0": {"mean": -0.45, "standard_deviation": 0.62, "sites": 5}}, "states_in_hse06": [{"charge": "+1", "sites_where_it_is_the_lowest_of_the_charges_tried_somewhere_in_the_gap": 6, "sites_by_unpaired_electrons": {"0": 6}, "sites_with_a_new_bond_between_anions": {"Br–N": 1}, "bonds_of_the_added_Br": {"Si": {"mean_number": 1.5, "mean_length_angstrom": 2.31}, "N": {"mean_number": 0.2, "mean_length_angstrom": 1.89}}, "formation_energy_in_r2scan_ev": {"mean": 4.14, "standard_deviation": 0.91, "sites": 6}}, {"charge": "0", "sites_by_where_its_carriers_lie": {"on or beside the defect": 5, "some trapped elsewhere in the film": 1}, "sites_where_it_is_the_lowest_of_the_charges_tried_somewhere_in_the_gap": 2, "sites_by_unpaired_electrons": {"1": 6}, "sites_by_element_with_most_spin": {"Si": 4, "N": 2}, "the_guests_spin_and_bonds_are_of": "the 5 of these sites with no carrier elsewhere", "spin_on_the_added_Br_where_the_state_has_unpaired_electrons": {"mean": 0.18, "standard_deviation": 0.13, "sites": 5}, "bonds_of_the_added_Br": {"Si": {"mean_number": 1.6, "mean_length_angstrom": 2.45}}, "formation_energy_in_r2scan_ev": {"mean": 6.07, "standard_deviation": 0.99, "sites": 6}}, {"charge": "−1", "sites_by_where_its_carriers_lie": {"on or beside the defect": 6}, "sites_where_it_is_the_lowest_of_the_charges_tried_somewhere_in_the_gap": 6, "sites_by_unpaired_electrons": {"0": 6}, "bonds_of_the_added_Br": {"Si": {"mean_number": 1.3, "mean_length_angstrom": 2.43}}, "formation_energy_in_r2scan_ev": {"mean": 7.81, "standard_deviation": 1.53, "sites": 6}}], "film": {"cells": 6, "atoms_in_a_cell": {"N": 44, "O": 22, "Si": 44}, "atoms_of_all_its_cells_by_number_of_bonds_in_r2scan": {"N": {"2": 3, "3": 257, "4": 4}, "O": {"2": 128, "3": 4}, "Si": {"4": 259, "5": 5}}, "density_in_r2scan_rvv10_g_per_cm3": 2.84, "static_dielectric_constant_in_r2scan": 6.31, "electronic_dielectric_constant_in_r2scan": 3.33, "gap_in_hse06_ev": 4.68, "gap_in_r2scan_ev": 3.73, "cells_found_to_trap_one_hole_stably_with_nothing_added_in_hse06": "6 of 6", "level_of_that_hole_above_valence_edge_in_hse06_ev": {"mean": 0.44, "standard_deviation": 0.3, "sites": 6}, "cells_found_to_trap_one_electron_stably_with_nothing_added_in_hse06": "6 of 6", "level_of_that_electron_above_valence_edge_in_hse06_ev": {"mean": 3.75, "standard_deviation": 0.5, "sites": 6}}, "run_times": ["a batch of r²SCAN relaxations in our DFT code, 84 runs (110 atoms): 11 to 844 s each on 16 vCPUs (AMD EPYC).", "a batch of r²SCAN single points in our DFT code, 6 runs (110 atoms): 8 to 13 s each on 16 vCPUs (AMD EPYC).", "a batch of HSE06 relaxations in our DFT code, 31 runs (2 to 110 atoms): 22 to 541 s each on 16 vCPUs (AMD EPYC).", "a batch of HSE06 single points in our DFT code, 11 runs (110 atoms): 23 to 314 s each on 16 vCPUs (AMD EPYC)."]}